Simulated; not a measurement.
{"formula": "RbK2Mn2F7", "space_group": "I4/mmm", "property": "electronic permittivity and Born charges", "method": {"name": "HSE06 perturbation theory, with the ions held, on the structure from r²SCAN+U (U = 1.7 eV on Mn), in its magnetic order and averaged over that order's domains", "program": "dft", "known_error": "In our tests of HSE06 on 15 magnetic insulators, beside four in which it gave no value or didn't finish, the electronic permittivity was typically 6% from the measured one, and no crystal's mean error was much over 10%, except in two compounds of Eu, whose values were 20 and 51% too high."}, "notes": ["The indices and the reflectance, at normal incidence, hold well below the gap and above the vibrations, and the polarisability is by Clausius and Mossotti's relation. A single permittivity is a mean over directions, and the single index and the reflectance follow from the mean electronic permittivity. The principal indices are listed lowest first, and the birefringence is their spread.", "Tensors have x along a and y in the plane of a and b, and a Born tensor is that of the atom at its site's listed position, with a row for each direction of the field. An element's sites are numbered in the structure's order.", "The structure's stability wasn't tested in HSE06.", "The remaining notes are on the crystal's structure and ground state.", "In our tests on five chlorides and bromides, the gap in r²SCAN with a U was up to 1.5 eV too narrow. We have tested no fluoride, whose gap may be several eV too narrow.", "r²SCAN+U can choose the wrong magnetic order, or give one to a crystal that really has none."], "structure": {"cell": {"a": 4.213, "c": 21.635}, "sites": [["Rb", "2a", 0, 0, 0], ["K", "4e", 0, 0, 0.1855], ["Mn", "4e", 0, 0, 0.4008], ["F", "2b", 0, 0, 0.5], ["F", "4e", 0, 0, 0.3044], ["F", "8g", 0, 0.5, 0.0986]], "relaxed_in": "r²SCAN+U (U = 1.7 eV on Mn)", "starting_structure": "a calculated one from the Materials Project"}, "values": {"electronic_permittivity": 2.11, "refractive_index": 1.45, "principal_refractive_indices": [1.448, 1.455, 1.455], "birefringence": 0.007, "reflectance_below_the_gap": 0.034, "electronic_polarisability_Å3_per_formula_unit": 12.4, "electronic_permittivity_tensor": [[2.12, 0, 0], [0, 2.12, 0], [0, 0, 2.1]], "born_charges_e": [{"site": "Rb", "mean": 1.22, "tensor": [[1.26, 0, 0], [0, 1.26, 0], [0, 0, 1.14]]}, {"site": "K", "mean": 1.19, "tensor": [[1.14, 0, 0], [0, 1.14, 0], [0, 0, 1.28]]}, {"site": "Mn", "mean": 2.3, "tensor": [[2.34, 0, 0], [0, 2.34, 0], [0, 0, 2.21]]}, {"site": "F1", "mean": -1.17, "tensor": [[-0.96, 0, 0], [0, -0.96, 0], [0, 0, -1.59]]}, {"site": "F2", "mean": -1.15, "tensor": [[-0.95, 0, 0], [0, -0.95, 0], [0, 0, -1.55]]}, {"site": "F3", "mean": -1.18, "tensor": [[-1.74, 0, 0], [0, -0.93, 0], [0, 0, -0.86]]}]}, "ground_state": {"method": "r²SCAN+U", "program": "dft", "energy_above_hull_meV_per_atom": 0, "magnetic_order": "antiferromagnetic"}, "run_times": {"this_property": ["HSE06 single point (24 atoms, 9 k-points, spin-polarised): 46 s on 16 vCPUs (Intel Xeon).", "HSE06 DFPT permittivity and Born charges with their ground state (24 atoms, 9 k-points, further k-points of its own for the field's response, spin-polarised): 3.5 min on 32 vCPUs (Intel Xeon).", "Together these used 2.1 vCPU-hours."]}}